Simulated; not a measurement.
{"material": "amorphous SiO₂/largely crystalline HfO₂ with an oxide layer of 75% Th and 25% Sr", "family": "dipole layers between amorphous silica and largely crystalline hafnia", "design": {"dopant": "Sr", "codopant": "Th", "share": 75}, "added_cations_1e14_per_cm2": {"Sr": 1.81, "Th": 5.44}, "method": "Learned potentials made this structure. NEP89 quenched the two films, and PET-MAD relaxed them, and then, with every mass set to 25 u, melted the middle of the stack at 5000 K, held it at 3200 K for 4.5 ps, cooled it to 1400 K in 9 ps and then to 100 K, and relaxed it. r²SCAN at 500 eV (PAW, Γ point, dipole correction) then relaxed it for up to 12 steps, towards 0.12 eV/Å. Atoms tagged 0 stayed where the potentials put them, and those tagged 2 moved as one body. The undoped stacks' and crystalline oxides' values were calculated beforehand in the DFT code, with the same PAW files. A threshold shift is the vacuum step of a blank, which is the same stack with a layer of HfO₂, less this stack's.", "check_against_measurements": "This method missed its check: for six elements, differences between mean shifts were 0.32 V off, where 0.25 was allowed and predicting no change gives 0.44. That supports a large change's direction, and not its size. The other quantities are unchecked. Measured with Sr alone, in other stacks: the most negative of five caps of unknown dose (Kirsch et al., Applied Physics Letters, 2008), whose shifts were 0.25 to 0.6 V in size (Sivasubramani et al., VLSI Symposium 2007). No measured shift was compared for Th.", "limits": "There is no silicon channel, gate metal or fixed charge, and the layer was put at the interface by hand. The potentials have no explicit long-range electrostatics. PET-MAD's energies favour large dipoles more than r²SCAN's do, so it probably exaggerates differences between layers. The slab's free faces can set its gap. The melt's height is fixed by an assumed volume for each oxide, which the added thickness mostly repeats.", "note": "This is one small glass. Its step scatters from glass to glass by 0.6 to 1.2 V, depending on the layer, so only the mean of many is a prediction. A state's shares are as the DFT code divides it among the atoms, and another division would give other shares.", "zero_of_the_shifts": "The blank only adds HfO₂ to HfO₂, which should shift nothing, yet its vacuum step lies 0.26 ± 0.05 V from that of the stack with no layer, for an unknown cause. So the zero of these shifts is unsure by about that much, and those from the blank were mostly more negative than the measured ones.", "threshold_shift_of_all_cells_V": {"mean": -0.555, "standard_error": 0.072, "cells": 128, "mean_from_the_stack_with_no_layer": -0.291}, "r2SCAN": {"vacuum_step_hafnia_less_silica_eV": -0.58, "slab_gap_eV": 4.212, "highest_filled_state_shares": {"O": 0.93, "Si": 0.03, "Hf": 0.0, "Sr": 0.01, "Th": 0.02}, "lowest_empty_state_shares": {"O": 0.48, "Si": 0.08, "Hf": 0.06, "Sr": 0.0, "Th": 0.38}, "threshold_shift_V": -1.275, "largest_force_left_eV_per_angstrom": 0.101, "dopants": {"Sr": {"effective_coordination_number": 5.03, "oxygen_bond_angstrom": 2.51, "share_of_its_oxygens_on_Si": 0.5, "share_of_its_oxygens_on_Hf": 0.58}, "Th": {"effective_coordination_number": 5.55, "oxygen_bond_angstrom": 2.33, "share_of_its_oxygens_on_Si": 0.54, "share_of_its_oxygens_on_Hf": 0.42}}, "Si_O_Si_bridges": 38, "oxygens_on_one_Si": 20, "O_O_bonds": 0}, "structure_from_the_learned_potentials": {"cell_angstrom": [10.5, 10.5, 30.0], "elements": "O O O O O O O O O O Si O O Si O Si O Si Si Si O O Si O Si Si O O O O O O O O O Si Si Si Si O O O O Si Si Si Si O O O O O O Si O Si Si Si O Si Si O O O Si O O O O O O O Hf O O Hf O O O Hf Hf O Hf O Hf Hf Hf Hf O Hf O O Hf O O O Hf Hf Hf O O O O O O O O O O O O Hf Hf O Hf Hf O O O Hf O O Hf O O O O O Hf O O O O O O Hf O O Hf O O O O Hf O Sr O O O O Th O Th O O Th Sr Th O O Th O Th O O O", "tags": "0000001010011001100101110011100000010111111100110101001010111010101111111112112222111122112121221122222111122212112212111111212121221221221122221111111111111111111111", "positions_angstrom": [[5.554, 1.892, 6.451], [6.562, 4.452, 5.943], [10.26, 9.547, 7.889], [0.335, 1.472, 9.007], [4.855, 10.169, 7.816], [3.696, 0.195, 5.475], [7.563, 4.634, 12.367], [0.95, 10.071, 5.562], [10.486, 7.898, 12.458], [6.982, 8.707, 7.917], [5.445, 3.518, 6.745], [0.424, 6.631, 14.622], [4.589, 1.443, 12.216], [2.313, 3.588, 6.379], [0.058, 5.784, 8.154], [4.647, 6.605, 10.08], [8.729, 5.138, 15.387], [0.138, 5.9, 6.54], [1.889, 1.726, 8.611], [1.205, 7.118, 13.222], [4.656, 7.613, 8.721], [0.644, 7.181, 10.082], [9.298, 6.665, 15.073], [7.762, 3.651, 9.96], [2.177, 0.62, 5.935], [10.296, 10.442, 9.217], [9.205, 2.407, 16.043], [1.345, 0.723, 16.495], [9.639, 3.02, 11.858], [8.821, 9.131, 5.858], [3.919, 3.954, 6.288], [5.776, 3.847, 8.335], [0.394, 7.495, 6.19], [2.238, 0.575, 7.544], [6.264, 9.827, 5.675], [3.137, 1.821, 11.54], [7.304, 8.705, 6.303], [0.919, 2.984, 19.477], [0.144, 5.674, 9.735], [8.645, 8.28, 10.596], [8.707, 0.162, 9.631], [6.084, 5.784, 10.133], [3.488, 5.481, 10.225], [2.382, 4.836, 11.248], [7.601, 5.665, 6.385], [6.919, 4.729, 9.139], [9.379, 3.978, 16.384], [2.234, 0.715, 12.291], [7.612, 5.646, 8.008], [1.831, 5.802, 12.453], [9.173, 5.46, 5.939], [6.17, 7.187, 15.344], [2.057, 3.175, 7.926], [10.387, 9.056, 6.346], [0.416, 9.68, 10.515], [5.102, 0.3, 6.331], [4.619, 7.737, 15.589], [5.566, 8.991, 8.681], [1.174, 4.536, 10.223], [10.239, 8.208, 10.915], [8.649, 4.083, 11.296], [7.103, 7.134, 5.848], [4.464, 9.138, 14.806], [1.957, 2.213, 5.513], [7.806, 9.724, 10.642], [1.336, 4.87, 6.029], [6.207, 9.515, 10.138], [6.175, 8.538, 12.937], [2.908, 3.431, 11.897], [9.319, 5.455, 10.614], [2.875, 1.659, 9.913], [8.032, 10.293, 12.14], [6.435, 0.47, 20.376], [6.18, 9.734, 18.456], [8.442, 4.673, 20.622], [1.327, 7.317, 22.993], [4.216, 4.972, 17.721], [6.822, 1.684, 18.761], [8.327, 5.951, 24.468], [10.077, 4.652, 24.097], [4.829, 2.068, 22.996], [4.829, 5.948, 24.465], [7.994, 3.223, 19.369], [8.264, 1.79, 20.89], [6.262, 0.885, 16.945], [10.015, 6.052, 20.438], [6.575, 9.901, 24.095], [6.58, 4.655, 24.096], [10.046, 2.149, 19.01], [8.287, 8.617, 18.195], [6.576, 8.428, 22.703], [0.61, 4.466, 19.961], [1.326, 2.066, 22.997], [1.124, 7.246, 20.768], [1.326, 8.757, 24.518], [8.325, 0.699, 24.472], [4.876, 8.285, 19.078], [9.88, 0.442, 20.3], [10.075, 9.902, 24.096], [3.078, 3.178, 22.711], [10.077, 3.178, 22.709], [8.324, 8.758, 24.515], [4.83, 3.508, 24.522], [1.716, 7.06, 17.725], [1.127, 10.017, 20.458], [4.973, 6.895, 20.617], [6.266, 4.358, 19.338], [4.824, 0.699, 24.467], [10.077, 8.428, 22.706], [3.077, 8.429, 22.705], [3.019, 9.015, 19.184], [8.326, 7.316, 22.99], [1.088, 8.358, 19.052], [6.836, 7.105, 18.612], [4.826, 7.316, 22.991], [3.078, 4.652, 24.098], [1.496, 2.058, 20.714], [1.328, 5.947, 24.466], [3.661, 6.56, 15.02], [6.794, 6.02, 20.41], [8.908, 7.72, 16.253], [9.738, 7.322, 18.864], [9.907, 0.587, 16.444], [4.482, 7.778, 17.19], [8.328, 3.509, 24.522], [8.002, 10.176, 16.776], [10.074, 5.899, 22.51], [4.43, 0.921, 16.168], [8.327, 2.066, 22.997], [4.866, 1.82, 20.911], [1.326, 3.506, 24.525], [3.07, 0.65, 22.511], [3.19, 3.208, 15.562], [3.077, 5.901, 22.511], [10.073, 0.65, 22.512], [3.132, 0.248, 20.4], [4.827, 8.756, 24.519], [6.574, 0.65, 22.511], [2.844, 1.795, 17.004], [4.902, 9.692, 20.686], [1.324, 0.698, 24.47], [6.579, 5.9, 22.508], [6.58, 3.179, 22.708], [3.076, 9.904, 24.096], [8.316, 7.194, 20.955], [10.315, 0.956, 12.519], [5.698, 4.625, 14.526], [8.252, 9.81, 20.025], [8.432, 4.265, 17.698], [8.389, 7.127, 13.802], [6.359, 6.259, 13.055], [10.144, 9.84, 18.274], [5.049, 2.529, 14.418], [9.728, 10.369, 14.652], [6.604, 0.836, 14.851], [7.687, 9.393, 14.338], [3.847, 4.02, 20.037], [6.184, 5.144, 16.853], [6.147, 2.902, 16.492], [4.524, 7.43, 11.451], [2.35, 5.416, 16.504], [3.586, 1.161, 18.746], [4.048, 9.402, 12.671], [2.321, 8.254, 13.298], [2.051, 3.21, 18.344], [0.397, 4.35, 16.55]]}, "structure_after_r2SCAN": {"cell_angstrom": [10.5, 10.5, 30.0], "elements": "O O O O O O O O O O Si O O Si O Si O Si Si Si O O Si O Si Si O O O O O O O O O Si Si Si Si O O O O Si Si Si Si O O O O O O Si O Si Si Si O Si Si O O O Si O O O O O O O Hf O O Hf O O O Hf Hf O Hf O Hf Hf Hf Hf O Hf O O Hf O O O Hf Hf Hf O O O O O O O O O O O O Hf Hf O Hf Hf O O O Hf O O Hf O O O O O Hf O O O O O O Hf O O Hf O O O O Hf O Sr O O O O Th O Th O O Th Sr Th O O Th O Th O O O", "tags": "0000001010011001100101110011100000010111111100110101001010111010101111111112112222111122112121221122222111122212112212111111212121221221221122221111111111111111111111", "positions_angstrom": [[5.554, 1.892, 6.451], [6.562, 4.452, 5.943], [10.26, 9.547, 7.889], [0.335, 1.472, 9.007], [4.855, 10.169, 7.816], [3.696, 0.195, 5.475], [7.52, 4.591, 12.359], [0.95, 10.071, 5.562], [10.581, 7.976, 12.428], [6.982, 8.707, 7.917], [5.445, 3.518, 6.745], [0.589, 6.79, 14.586], [4.714, 1.573, 12.123], [2.313, 3.588, 6.379], [0.058, 5.784, 8.154], [4.676, 6.626, 10.079], [8.896, 5.273, 15.259], [0.138, 5.9, 6.54], [1.889, 1.726, 8.611], [1.339, 7.255, 13.172], [4.656, 7.613, 8.721], [0.623, 7.219, 10.048], [9.453, 6.814, 14.979], [7.784, 3.662, 9.945], [2.177, 0.62, 5.935], [10.296, 10.442, 9.217], [9.433, 2.551, 15.941], [1.634, 0.912, 16.317], [9.702, 3.102, 11.834], [8.821, 9.131, 5.858], [3.919, 3.954, 6.288], [5.776, 3.847, 8.335], [0.394, 7.495, 6.19], [2.238, 0.575, 7.544], [6.264, 9.827, 5.675], [3.234, 1.922, 11.506], [7.304, 8.705, 6.303], [1.183, 3.262, 19.322], [0.12, 5.707, 9.737], [8.649, 8.321, 10.619], [8.699, 0.166, 9.568], [6.102, 5.79, 10.126], [3.486, 5.55, 10.174], [2.403, 4.913, 11.22], [7.601, 5.665, 6.385], [6.919, 4.729, 9.139], [9.616, 4.132, 16.244], [2.353, 0.82, 12.28], [7.612, 5.646, 8.008], [1.926, 5.905, 12.429], [9.173, 5.46, 5.939], [6.363, 7.483, 15.247], [2.057, 3.175, 7.926], [10.387, 9.056, 6.346], [0.436, 9.712, 10.507], [5.102, 0.3, 6.331], [4.804, 7.998, 15.52], [5.566, 8.991, 8.681], [1.171, 4.597, 10.238], [10.25, 8.249, 10.906], [8.642, 4.11, 11.297], [7.103, 7.134, 5.848], [4.591, 9.403, 14.752], [1.957, 2.213, 5.513], [7.823, 9.778, 10.63], [1.336, 4.87, 6.029], [6.217, 9.548, 10.126], [6.292, 8.712, 12.863], [2.974, 3.524, 11.849], [9.295, 5.504, 10.624], [2.902, 1.69, 9.894], [8.116, 10.416, 12.081], [6.706, 0.769, 20.263], [6.411, 10.056, 18.348], [8.714, 4.98, 20.531], [1.626, 7.632, 22.874], [4.478, 5.15, 17.542], [7.115, 1.995, 18.657], [8.626, 6.267, 24.35], [10.376, 4.967, 23.978], [5.129, 2.383, 22.877], [5.129, 6.264, 24.346], [8.301, 3.514, 19.29], [8.559, 2.072, 20.783], [6.598, 1.174, 16.851], [10.305, 6.343, 20.327], [6.874, 10.216, 23.976], [6.879, 4.971, 23.977], [10.32, 2.401, 18.898], [8.565, 8.856, 18.117], [6.875, 8.744, 22.584], [0.832, 4.742, 19.779], [1.626, 2.382, 22.878], [1.414, 7.543, 20.644], [1.625, 9.072, 24.399], [8.624, 1.014, 24.353], [5.138, 8.597, 18.981], [10.158, 0.71, 20.183], [10.374, 10.218, 23.977], [3.377, 3.493, 22.592], [10.377, 3.494, 22.59], [8.623, 9.073, 24.396], [5.13, 3.824, 24.403], [2.022, 7.23, 17.686], [1.406, 10.31, 20.341], [5.273, 7.239, 20.531], [6.568, 4.664, 19.209], [5.123, 1.014, 24.349], [10.376, 8.743, 22.587], [3.376, 8.745, 22.587], [3.296, 9.372, 19.006], [8.626, 7.632, 22.871], [1.4, 8.611, 18.909], [7.1, 7.396, 18.511], [5.125, 7.632, 22.872], [3.378, 4.967, 23.979], [1.817, 2.392, 20.572], [1.627, 6.263, 24.347], [3.85, 6.834, 14.931], [7.069, 6.319, 20.306], [9.077, 7.859, 16.165], [10.028, 7.588, 18.745], [10.196, 0.742, 16.305], [4.734, 7.994, 17.124], [8.627, 3.824, 24.403], [8.265, 10.374, 16.673], [10.374, 6.215, 22.391], [4.752, 1.198, 16.12], [8.626, 2.381, 22.878], [5.191, 2.129, 20.799], [1.626, 3.821, 24.406], [3.369, 0.966, 22.392], [3.443, 3.405, 15.42], [3.376, 6.216, 22.392], [10.372, 0.965, 22.393], [3.388, 0.554, 20.282], [5.126, 9.072, 24.4], [6.874, 0.966, 22.392], [3.098, 2.02, 16.861], [5.159, 10.005, 20.582], [1.623, 1.013, 24.351], [6.878, 6.216, 22.389], [6.879, 3.494, 22.589], [3.375, 10.219, 23.977], [8.602, 7.496, 20.83], [10.441, 1.05, 12.442], [5.817, 4.92, 14.488], [8.526, 10.093, 19.9], [8.744, 4.475, 17.592], [8.532, 7.268, 13.714], [6.482, 6.433, 12.968], [10.437, 10.083, 18.137], [5.358, 2.754, 14.318], [9.937, 10.462, 14.553], [6.87, 1.057, 14.738], [7.84, 9.548, 14.285], [4.163, 4.128, 19.789], [6.46, 5.419, 16.764], [6.485, 3.175, 16.329], [4.622, 7.461, 11.441], [2.58, 5.592, 16.371], [3.838, 1.548, 18.675], [4.184, 9.551, 12.593], [2.439, 8.396, 13.197], [2.257, 3.472, 18.131], [0.635, 4.521, 16.307]]}, "run_times": ["melt and quench of 2 cells with the learned potential PET-MAD, 64 runs (166 atoms): 2,112 to 5,669 s each on 4 vCPUs (AMD EPYC, Intel Xeon).", "r²SCAN relaxation, 128 runs (166 atoms): 172 to 1,540 s each on 16 vCPUs (AMD EPYC, Intel Xeon).", "HSE06 single point, 4 runs (166 atoms): 456 to 964 s each on 16 vCPUs (AMD EPYC, Intel Xeon)."]}